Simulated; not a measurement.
{"formula": "CuCd2(AsO4)2", "space_group": "P-1", "property": "Bader charges", "method": {"name": "r²SCAN+U (U = 3 eV on Cu), with Bader's analysis of the density", "program": "our DFT code", "known_error": "In our tests on over 100 crystals, our DFT code's and VASP's mean charges of an element differed by 0.01 e in the median, and by about 0.3 e at most, in perchlorates, where our DFT code's match a calculation with all the electrons."}, "notes": ["A Bader charge is not an oxidation state: in a salt it's usually smaller, and in an alloy it also counts how the atoms share the space.", "Our own script averages the atoms' charges, and gives any maximum of the density on a bond between two like atoms of a non-metal or metalloid to those atoms.", "The remaining notes are on the crystal's structure and ground state.", "In our tests on ten oxides and oxychlorides of divalent Cu, the gap in r²SCAN with a U missed measured ones by 0.4 eV on average, and was from 1.0 too narrow to 0.4 too wide.", "r²SCAN+U can choose the wrong magnetic order, or give one to a crystal that really has none."], "values": {"mean_charges_e": {"Cu": 1.26, "Cd": 1.41, "As": 2.81, "O": -1.21}, "mean_basin_volumes_Å3": {"Cu": 11.7, "Cd": 15.8, "As": 7.5, "O": 14.9}}, "structure": {"cell": {"a": 4.938, "b": 5.743, "c": 6.988, "alpha": 72.07, "beta": 85.4, "gamma": 70.03}, "sites": [["Cu", "1a", 0, 0, 0], ["Cd", "2i", 0.2826, 0.2693, 0.3133], ["As", "2i", 0.378, 0.3202, 0.7857], ["O", "2i", 0.1976, 0.6311, 0.6655], ["O", "2i", 0.2292, 0.2089, 0.0092], ["O", "2i", 0.2876, 0.6837, 0.1636], ["O", "2i", 0.3804, 0.1257, 0.6463]], "relaxed_in": "r²SCAN+U (U = 3 eV on Cu)", "starting_structure": "a calculated one from the Open Quantum Materials Database"}, "ground_state": {"method": "r²SCAN+U", "program": "our DFT code", "energy_above_hull_meV_per_atom": 0, "magnetic_order": "antiferromagnetic"}, "run_times": {"this_property": ["Our DFT code, r²SCAN+U single point with Bader charges (26 atoms, 120 k-points, spin-polarised): 1.9 min on 16 vCPUs (Intel Xeon)."]}}